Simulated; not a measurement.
{"formula": "AcMgH5", "space_group": "Cmcm", "property": "spin–orbit splittings at the band edges", "method": {"name": "r²SCAN with spin–orbit coupling", "program": "dft", "known_error": "In our tests on 11 semiconductors with no atom heavier than tellurium, r²SCAN's split-off energies were typically 5% under the measured ones (in Carrier and Wei, arXiv:cond-mat/0403409), while its gaps are usually too narrow, and its spin splittings have had only one test against measurement (Sakano et al., arXiv:1205.3005)."}, "notes": ["The bands, and so the gap, were made self-consistent with spin–orbit coupling, with no atom moved.", "The crystal has an inversion, which with time reversal keeps every level twofold, so no band's spins are split.", "Coordinates of k are in the reciprocal axes of the conventional cell.", "The remaining notes are on the crystal's structure and ground state.", "The gap in r²SCAN is typically 20 to 30% too narrow, by our tests."], "structure": {"cell": {"a": 4.575, "b": 12.958, "c": 5.103}, "sites": [["Ac", "4c", 0, 0.1474, 0.25], ["Mg", "4c", 0, 0.4265, 0.25], ["H", "4c", 0, 0.8527, 0.25], ["H", "8e", 0.2442, 0, 0], ["H", "8f", 0, 0.3203, 0.51]], "relaxed_in": "r²SCAN", "starting_structure": "a guess, made by putting other elements into another crystal's structure, and relaxing or resizing it with learned potentials"}, "values": {"r²SCAN_gap_without_the_coupling_eV": 2.38, "r²SCAN_gap_with_the_coupling_eV": 2.39, "valence_top_at": "near k = (0.19, 0, 0)", "conduction_bottom_at": "near k = (0.26, 0, 0)", "valence_spin_splitting_meV": 0, "valence_spin_splitting_coefficient_α_eV_Å": 0, "conduction_spin_splitting_meV": 0, "conduction_spin_splitting_coefficient_α_eV_Å": 0}, "ground_state": {"method": "r²SCAN", "program": "dft", "energy_above_hull_meV_per_atom": 5, "magnetic_order": "none"}, "notes_on_the_results": {"notes": ["Without the coupling, neither edge is a threefold level that lies clear of the other bands, so no split-off energy is given."]}, "run_times": {"this_property": ["r²SCAN+SOC single point with band energies (14 atoms, 75 k-points, with a search for the band edges over many further k-points): 2.1 min on 16 vCPUs (Intel Xeon)."]}}